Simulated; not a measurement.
{"formula": "Ba2ScGaSe5", "space_group": "Cmc2_1", "property": "band gap under pressure", "method": {"name": "r²SCAN+rVV10, from cells of slightly less and more volume with the shape and atoms relaxed, at 0 K", "program": "dft", "known_error": "In our tests of r²SCAN on nine mostly stiff crystals without moments, the gap's dE/d ln V was on average 1.0 eV from the measured one and its dE/dP 7 meV per GPa, though a soft crystal's error per GPa can be many times that."}, "notes": ["The remaining notes are on the crystal's structure and ground state.", "The gap in r²SCAN+rVV10 is typically 20 to 30% too narrow, by our tests."], "structure": {"cell": {"a": 4.107, "b": 18.608, "c": 13.159}, "sites": [["Ba", "4a", 0, 0.1216, 0], ["Ba", "4a", 0, 0.131, 0.3673], ["Sc", "4a", 0, 0.2073, 0.6631], ["Ga", "4a", 0, 0.4395, 0.2556], ["Se", "4a", 0, 0.05, 0.6501], ["Se", "4a", 0, 0.296, 0.0307], ["Se", "4a", 0, 0.3122, 0.3079], ["Se", "4a", 0, 0.3459, 0.6813], ["Se", "4a", 0, 0.5008, 0.4118]], "relaxed_in": "r²SCAN+rVV10", "starting_structure": "a calculated one from the Alexandria database"}, "values": {"gap_slope_with_pressure_meV_per_GPa": -26.5, "gap_slope_with_log_volume_eV": 1.12, "least_direct_gap_slope_with_log_volume_eV": 1.12, "hydrostatic_bulk_modulus_GPa": 42.1}, "ground_state": {"method": "r²SCAN+rVV10", "program": "dft", "energy_above_hull_meV_per_atom": 4, "band_gap_eV": 1.56, "magnetic_order": "none"}, "notes_on_the_results": {"notes": ["With 2% less and more volume (steps of 0.02 in ln V), and the shape and atoms relaxed, the pressure changes by +0.88 and −0.80 GPa, which is a bulk modulus of 42.1 GPa. Each 1% of volume changes a by 0.22%, b by 0.46% and c by 0.33%.", "The r²SCAN+rVV10 gap changes by −22 meV when squeezed and by +22 meV when stretched, so dE/d ln V is 1.12 eV and dE/dP is −26.5 meV per GPa.", "The gap stays direct, so the least direct gap has nearly the same slope."]}, "run_times": {"this_property": ["r²SCAN+rVV10 relaxation in a fixed cell, 8 runs (18 atoms, 80 k-points): from 31 s (3 steps) to 72 s (7 steps) on 16 vCPUs, summing to 6.7 min.", "r²SCAN+rVV10 single point with band energies, 3 runs (18 atoms, 20 k-points, bands at 54 k-points): 19 to 28 s each on 16 vCPUs (AMD EPYC), summing to 70 s.", "Together these used 2.1 vCPU-hours."]}}